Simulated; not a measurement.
{"formula": "La3AlVSe7", "space_group": "P6_3", "property": "band gap", "method": {"name": "HSE06, without phonons or spin–orbit coupling", "program": "dft", "known_error": "In our tests on 44 magnetic insulators of 3d metals, HSE06 missed the measured gap, mostly an edge of absorption, by 0.7 eV on average, and was usually too wide."}, "notes": ["HSE06's band edges were sought on its k-mesh, at points where the ground state's bands lie at or near their edges, and where its own levels pointed to a narrower gap. So a place that symmetry doesn't fix is usually taken from those bands, and is only rough.", "HSE06 can open a false gap in a magnetic chalcogenide, pnictide or intermetallic compound of V, Cr, Fe, Co or Ni that is really a metal, or make a real gap far too wide: in one of our tests three times the measured one.", "Excitations within a partly filled d shell can absorb light far below this gap.", "Coordinates of k are in the reciprocal axes of the conventional cell.", "The remaining notes are on the crystal's structure and ground state.", "r²SCAN+rVV10 can choose the wrong magnetic order, or give one to a crystal that really has none."], "structure": {"cell": {"a": 10.468, "c": 6.445}, "sites": [["La", "6c", 0.1544, 0.3759, 0], ["Al", "2b", "1/3", "2/3", 0.4177], ["V", "2a", 0, 0, 0.315], ["Se", "2b", "1/3", "2/3", 0.7826], ["Se", "6c", 0.098, 0.2341, 0.5666], ["Se", "6c", 0.0915, 0.5684, 0.2777]], "relaxed_in": "r²SCAN+rVV10", "starting_structure": "a guess, made by putting other elements into another crystal's structure, and relaxing or resizing it with learned potentials"}, "values": {"band_gap_eV": 2.56, "gap_type": "direct", "valence_top_at": "near k = (0.32, 0.34, 0.46)", "conduction_bottom_at": "near k = (0.32, 0.34, 0.46)", "least_direct_gap_eV": 2.56}, "ground_state": {"method": "r²SCAN+rVV10", "program": "dft", "energy_above_hull_meV_per_atom": 0, "band_gap_eV": 1.59, "magnetic_order": "antiferromagnetic"}, "run_times": {"this_property": ["HSE06 single point with band energies (24 atoms, 16 k-points, bands at 3 k-points, spin-polarised): 2.5 min on 32 vCPUs (AMD EPYC)."]}}